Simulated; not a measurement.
{"formula": "CrMn2Ru", "space_group": "Fm-3m", "property": "plasma frequency and Fermi velocity", "method": {"name": "r²SCAN", "program": "The DFT code and BoltzTraP2 26.3.1", "known_error": "In our tests on 28 metals, its plasma frequencies missed the measured ones by 13% in the median and were mostly too high, most of all in the magnets Fe and FeSn, at 1.7 and 2.6 times the measured."}, "notes": ["BoltzTraP2 interpolated the bands from 752 irreducible k-points. The sums over the Fermi surface are at 300 K, without spin–orbit coupling. The plasma frequency is Drude's, unscreened. All electrons are taken to have one mean free path λ, which isn't calculated. Correlations that make electrons heavier are left out.", "These are the figures of the magnetic order that is given, and can change much with that order.", "The remaining notes are on the crystal's structure and ground state.", "r²SCAN can give a metal moments that are too large, or that the real one lacks, and can choose the wrong order.", "r²SCAN's large moments on Mn made several metals' volumes over 5% too large in our tests."], "values": {"plasma_frequency_eV": 2.53, "rms_fermi_velocity_1e5_m_per_s": 3.1, "resistivity_times_mean_free_path_1e-16_ohm_m2": 26.0, "spin_polarisation_of_current_percent": 30}, "structure": {"cell": {"a": 6.037}, "sites": [["Cr", "4a", 0, 0, 0], ["Mn", "8c", 0.25, 0.25, 0.25], ["Ru", "4b", 0.5, 0.5, 0.5]], "relaxed_in": "r²SCAN", "starting_structure": "a calculated one from the Alexandria database"}, "ground_state": {"method": "r²SCAN", "program": "dft", "energy_above_hull_meV_per_atom": 0, "magnetic_order": "ferrimagnetic"}, "notes_on_the_results": {"notes": ["The mean plasma frequency is 2.04 eV for the majority spin and 1.50 eV for the minority spin, which add in squares. In these sums the two spins have 0.30 and 0.05 states per eV and atom, with root-mean-square velocities of 2.71 and 4.74 × 10⁵ m/s. With one relaxation time, the current's spin polarisation is 30%, in favour of the majority spin."]}, "run_times": {"this_property": ["r²SCAN single point with band energies, 6 runs (4 atoms, 16×16×16 k-mesh, spin-polarised): from 15 s (bands at 328 k-points) to 34 s (bands at 120 k-points) on 4 vCPUs, summing to 2.1 min.", "r²SCAN single point with band energies (4 atoms, 16×16×16 k-mesh, bands at 752 k-points, spin-polarised): 6 s on 16 vCPUs (AMD EPYC).", "BoltzTraP2, band interpolation and Boltzmann transport, 4 runs (4 atoms, 7 bands): from 9 s (120 irreducible k-points) to 17 s (752 irreducible k-points) on 4 vCPUs (AMD EPYC), summing to 47 s.", "Together these used 13 vCPU-minutes."]}}